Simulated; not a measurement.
{"formula": "Rh2MnSn", "space_group": "Fm-3m", "property": "Mössbauer parameters", "of": {"nucleus": "119Sn"}, "method": {"name": "r²SCAN", "program": "dft", "known_error": "In our tests its isomer shifts missed 27 measured ones by 0.12 mm/s on average, and its splittings were typically a quarter off, and too large for tin(II)."}, "notes": ["The parameters are for atoms at rest. Velocities are for the γ ray of 23.87 keV.", "The hyperfine field rests on the calculated magnetic order, leaves out its orbital and dipolar parts, and isn't given as a value. At Sb in Pd₂MnSb it was 15% too large (Phys. Rev. C 13, OSTI 7362589).", "The isomer shift is against CaSnO₃ or SnO₂, from the density at the nucleus by a straight line that is fitted to the measured shifts of 27 sites. How well it ranks similar crystals hasn't been tested.", "The values leave out spin–orbit coupling.", "The remaining notes are on the crystal's structure and ground state.", "r²SCAN can give a metal moments that are too large, or that the real one lacks, and can choose the wrong order."], "values": {"sites": {"Sn": {"isomer_shift_mm_per_s": 1.25, "quadrupole_splitting_mm_per_s": 0, "contact_hyperfine_field_T": null}}}, "structure": {"cell": {"a": 6.253}, "sites": [["Rh", "8c", 0.25, 0.25, 0.25], ["Mn", "4a", 0, 0, 0], ["Sn", "4b", 0.5, 0.5, 0.5]], "relaxed_in": "r²SCAN", "starting_structure": "a calculated one from the Alexandria database"}, "ground_state": {"method": "r²SCAN", "program": "dft", "energy_above_hull_meV_per_atom": 0, "magnetic_order": "ferromagnetic"}, "notes_on_the_results": {"notes": ["At Sn the calculation gives a contact hyperfine field of +13.6 T, counted as positive along the crystal's net spin moment.", "By Löwdin's projections, Sn's valence shell holds 1.33 s and 2.95 p electrons. These counts move charge from anions to cations, so they compare only between sites with like neighbours, and to about 0.03 electron. In a few test crystals an s electron was worth about +3.6 mm/s of shift, and a p electron −0.4.", "The remaining notes are on the crystal's structure and ground state.", "The crystal's relaxation began in space group I4/mmm with 4 atoms in the primitive cell, and ended within 0.03 Å of the higher symmetry of space group Fm-3m."]}, "run_times": {"this_property": ["r²SCAN single point with electric field gradients (4 atoms, 25×25×25 k-mesh, spin-polarised): 34 s on 16 vCPUs (AMD EPYC).", "r²SCAN single point with electric field gradients (4 atoms, 19×19×19 k-mesh, spin-polarised): 54 s on 4 vCPUs (AMD EPYC).", "r²SCAN single point (4 atoms, 15×15×15 k-mesh, spin-polarised): 37 s on 4 vCPUs (AMD EPYC).", "Together these used 15 vCPU-minutes."]}}